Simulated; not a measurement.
{"material": "amorphous SiO₂/largely crystalline HfO₂ with an oxide layer of 50% Ba and 50% V", "family": "dipole layers between amorphous silica and largely crystalline hafnia", "design": {"dopant": "Ba", "codopant": "V", "share": 50}, "added_cations_1e14_per_cm2": {"Ba": 3.63, "V": 3.63}, "method": "Learned potentials made this structure. NEP89 quenched the two films, and PET-MAD relaxed them, and then, with every mass set to 25 u, melted the middle of the stack at 5000 K, held it at 3200 K for 4.5 ps, cooled it to 1400 K in 9 ps and then to 100 K, and relaxed it. r²SCAN at 500 eV (PAW, Γ point, dipole correction) then relaxed it for up to 12 steps, towards 0.12 eV/Å. Atoms tagged 0 stayed where the potentials put them, and those tagged 2 moved as one body. The undoped stacks' and crystalline oxides' values were calculated beforehand in the DFT code, with the same PAW files. A threshold shift is the vacuum step of a blank, which is the same stack with a layer of HfO₂, less this stack's.", "check_against_measurements": "This method missed its check: for six elements, differences between mean shifts were 0.32 V off, where 0.25 was allowed and predicting no change gives 0.44. That supports a large change's direction, and not its size. The other quantities are unchecked. No measured shift was compared for Ba. No measured shift was compared for V.", "limits": "There is no silicon channel, gate metal or fixed charge, and the layer was put at the interface by hand. The potentials have no explicit long-range electrostatics. PET-MAD's energies favour large dipoles more than r²SCAN's do, so it probably exaggerates differences between layers. The slab's free faces can set its gap. The melt's height is fixed by an assumed volume for each oxide, which the added thickness mostly repeats.", "note": "This is one small glass. Its step scatters from glass to glass by 0.6 to 1.2 V, depending on the layer, so only the mean of many is a prediction. A state's shares are as the DFT code divides it among the atoms, and another division would give other shares.", "zero_of_the_shifts": "The blank only adds HfO₂ to HfO₂, which should shift nothing, yet its vacuum step lies 0.26 ± 0.05 V from that of the stack with no layer, for an unknown cause. So the zero of these shifts is unsure by about that much, and those from the blank were mostly more negative than the measured ones.", "threshold_shift_of_all_cells_V": {"mean": -0.621, "standard_error": 0.083, "cells": 127, "mean_from_the_stack_with_no_layer": -0.362}, "r2SCAN": {"vacuum_step_hafnia_less_silica_eV": -1.147, "slab_gap_eV": 1.847, "highest_filled_state_shares": {"O": 0.94, "Si": 0.0, "Hf": 0.06, "Ba": 0.0, "V": 0.0}, "lowest_empty_state_shares": {"O": 0.28, "Si": 0.01, "Hf": 0.01, "Ba": 0.01, "V": 0.7}, "threshold_shift_V": -0.528, "largest_force_left_eV_per_angstrom": 0.098, "dopants": {"Ba": {"effective_coordination_number": 6.65, "oxygen_bond_angstrom": 2.82, "share_of_its_oxygens_on_Si": 0.2, "share_of_its_oxygens_on_Hf": 0.68}, "V": {"effective_coordination_number": 3.75, "oxygen_bond_angstrom": 1.712, "share_of_its_oxygens_on_Si": 0.27, "share_of_its_oxygens_on_Hf": 0.4}}, "Si_O_Si_bridges": 45, "oxygens_on_one_Si": 7, "O_O_bonds": 0}, "structure_from_the_learned_potentials": {"cell_angstrom": [10.5, 10.5, 30.0], "elements": "O O O Si O O O Si Si Si O O O O Si O O O O O O O O O O Si Si O O O Si Si O Si O O Si O O O Si Si Si O Si O O Si O O O O O O O O Si O Si O O Si Si O Si O Si Si O Si O O O Hf O O Hf O O Hf O O O Hf O O Hf Hf Hf O O Hf Hf O O O Hf Hf O O O O O O O Hf O Hf Hf Hf O O O O O O O Hf O O Hf O O Hf O Hf O O O Hf Hf O Hf O O O O O O O O Hf Hf O Ba V V O V O O O O O O O O Ba O Ba O O O Ba V O", "tags": "1001110110101101100000101001101011100010000010100111001000101100001101112212211111121222211122112122221221111212122211112211211111112121122221211111111111111111111111", "positions_angstrom": [[2.83, 1.401, 11.372], [8.244, 7.063, 5.157], [1.873, 1.411, 6.976], [1.649, 3.958, 14.099], [3.238, 7.284, 12.162], [2.396, 6.164, 10.112], [1.326, 9.439, 7.245], [6.525, 6.493, 10.536], [9.714, 2.56, 9.605], [7.905, 9.722, 8.452], [6.809, 2.794, 12.024], [9.821, 8.393, 6.435], [6.721, 7.989, 11.217], [1.409, 3.504, 12.542], [4.308, 3.884, 6.365], [6.627, 6.37, 16.538], [5.355, 3.572, 10.302], [9.495, 9.501, 8.782], [7.973, 9.884, 5.242], [5.726, 4.216, 5.642], [7.394, 2.097, 5.509], [3.8, 10.243, 7.47], [9.698, 9.985, 14.898], [7.485, 3.846, 7.558], [7.446, 6.043, 9.274], [7.238, 3.66, 5.946], [0.405, 1.994, 6.725], [0.494, 2.32, 10.533], [6.78, 5.388, 11.711], [1.698, 5.361, 7.712], [2.263, 8.22, 13.039], [2.68, 9.256, 8.093], [2.714, 3.683, 10.159], [3.086, 10.32, 11.065], [8.546, 1.674, 10.339], [7.784, 0.582, 7.571], [1.443, 4.853, 6.182], [3.001, 4.612, 5.671], [1.726, 5.549, 14.317], [8.394, 4.509, 5.167], [8.338, 4.94, 8.416], [3.43, 1.327, 7.366], [1.965, 6.646, 8.651], [0.536, 7.417, 8.708], [6.234, 9.53, 10.969], [4.382, 4.26, 7.969], [9.232, 4.116, 9.501], [0.031, 8.687, 7.838], [7.431, 8.528, 7.414], [4.657, 9.845, 11.164], [9.78, 7.325, 15.641], [2.953, 8.16, 14.481], [0.649, 3.451, 6.089], [0.347, 5.81, 5.378], [6.723, 9.863, 9.492], [4.195, 2.248, 6.278], [9.213, 5.822, 5.693], [9.158, 5.789, 7.32], [5.726, 4.098, 11.871], [9.852, 1.128, 5.845], [9.127, 4.805, 16.904], [1.899, 2.731, 11.187], [8.248, 0.815, 6.018], [3.086, 7.684, 8.033], [8.273, 8.459, 5.998], [10.147, 2.132, 8.121], [3.671, 6.146, 11.118], [4.096, 3.402, 9.331], [3.798, 1.894, 8.838], [7.75, 1.541, 11.751], [2.485, 9.759, 9.655], [4.942, 6.53, 10.165], [9.231, 1.007, 22.567], [5.308, 9.843, 23.268], [3.102, 3.19, 14.352], [4.034, 2.701, 24.466], [5.507, 6.164, 22.955], [1.186, 5.832, 17.209], [10.131, 5.963, 20.801], [5.416, 6.3, 18.275], [2.108, 6.111, 21.146], [7.728, 8.887, 20.129], [9.541, 7.948, 22.123], [2.927, 7.726, 24.212], [4.972, 6.37, 20.354], [1.139, 4.377, 22.773], [5.401, 2.631, 22.925], [7.861, 0.964, 24.104], [0.47, 6.373, 22.755], [8.488, 1.952, 15.805], [8.028, 0.896, 19.206], [8.459, 7.087, 20.405], [2.687, 4.38, 24.075], [3.488, 9.681, 24.661], [9.005, 3.644, 22.259], [7.256, 6.795, 21.96], [0.069, 2.575, 23.032], [9.567, 1.619, 20.296], [6.106, 8.112, 23.757], [6.956, 5.951, 24.453], [3.893, 4.284, 22.43], [6.422, 4.349, 22.548], [4.103, 5.42, 15.404], [8.821, 9.485, 24.066], [1.233, 8.321, 23.303], [2.222, 3.977, 20.885], [0.767, 2.543, 21.078], [3.967, 2.677, 17.877], [8.481, 6.711, 17.194], [8.082, 7.585, 23.627], [3.924, 7.167, 17.113], [9.23, 2.634, 24.585], [4.328, 9.831, 16.562], [1.556, 2.71, 24.638], [1.658, 6.135, 24.516], [1.211, 0.718, 23.097], [7.431, 6.094, 18.95], [3.923, 7.971, 20.51], [4.194, 4.893, 12.02], [5.098, 8.458, 18.769], [10.318, 9.814, 22.504], [3.961, 7.754, 22.554], [10.401, 10.358, 20.529], [4.366, 0.983, 20.378], [6.245, 0.021, 24.843], [2.389, 6.749, 15.868], [5.794, 4.067, 13.663], [4.776, 4.43, 18.299], [7.737, 8.864, 17.315], [1.006, 6.426, 19.304], [0.526, 3.806, 17.272], [9.793, 7.426, 18.678], [7.993, 4.277, 23.951], [2.362, 7.87, 19.287], [6.524, 0.902, 22.539], [3.135, 2.519, 19.774], [3.084, 10.269, 18.904], [6.755, 2.716, 24.434], [9.386, 6.01, 23.963], [3.911, 0.904, 22.59], [4.112, 5.992, 24.474], [6.779, 9.811, 18.742], [2.786, 1.1, 24.236], [10.051, 2.472, 18.517], [8.598, 4.253, 14.196], [8.427, 0.761, 14.646], [3.396, 9.069, 17.675], [5.023, 9.645, 21.065], [4.575, 3.917, 14.876], [6.961, 0.087, 14.701], [2.296, 9.657, 12.309], [5.317, 1.147, 18.547], [5.482, 2.432, 20.896], [1.885, 8.642, 16.822], [1.378, 4.446, 19.162], [0.468, 3.476, 15.111], [2.233, 2.787, 17.051], [5.666, 8.263, 14.926], [8.751, 1.599, 13.078], [7.343, 3.136, 18.062], [7.047, 0.084, 11.894], [8.343, 7.946, 13.542], [5.192, 2.944, 16.149], [10.383, 9.936, 17.742], [9.747, 8.304, 14.248], [0.636, 7.94, 13.202]]}, "structure_after_r2SCAN": {"cell_angstrom": [10.5, 10.5, 30.0], "elements": "O O O Si O O O Si Si Si O O O O Si O O O O O O O O O O Si Si O O O Si Si O Si O O Si O O O Si Si Si O Si O O Si O O O O O O O O Si O Si O O Si Si O Si O Si Si O Si O O O Hf O O Hf O O Hf O O O Hf O O Hf Hf Hf O O Hf Hf O O O Hf Hf O O O O O O O Hf O Hf Hf Hf O O O O O O O Hf O O Hf O O Hf O Hf O O O Hf Hf O Hf O O O O O O O O Hf Hf O Ba V V O V O O O O O O O O Ba O Ba O O O Ba V O", "tags": "1001110110101101100000101001101011100010000010100111001000101100001101112212211111121222211122112122221221111212122211112211211111112121122221211111111111111111111111", "positions_angstrom": [[2.816, 1.36, 11.359], [8.244, 7.063, 5.157], [1.873, 1.411, 6.976], [1.921, 3.791, 14.146], [3.444, 7.313, 12.078], [2.441, 6.165, 10.105], [1.326, 9.439, 7.245], [6.578, 6.516, 10.509], [9.742, 2.565, 9.607], [7.905, 9.722, 8.452], [7.004, 2.825, 11.968], [9.821, 8.393, 6.435], [6.733, 7.999, 11.245], [1.52, 3.446, 12.597], [4.308, 3.884, 6.365], [7.17, 6.147, 16.511], [5.432, 3.497, 10.294], [9.495, 9.501, 8.782], [7.973, 9.884, 5.242], [5.726, 4.216, 5.642], [7.394, 2.097, 5.509], [3.8, 10.243, 7.47], [9.999, 9.775, 14.796], [7.485, 3.846, 7.558], [7.504, 6.092, 9.246], [7.238, 3.66, 5.946], [0.405, 1.994, 6.725], [0.536, 2.426, 10.528], [6.858, 5.401, 11.652], [1.698, 5.361, 7.712], [2.503, 8.147, 13.07], [2.68, 9.256, 8.093], [2.798, 3.688, 10.2], [3.106, 10.287, 11.087], [8.652, 1.593, 10.341], [7.784, 0.582, 7.571], [1.443, 4.853, 6.182], [3.001, 4.612, 5.671], [2.03, 5.372, 14.41], [8.394, 4.509, 5.167], [8.338, 4.94, 8.416], [3.43, 1.327, 7.366], [1.965, 6.646, 8.651], [0.536, 7.417, 8.708], [6.255, 9.546, 10.98], [4.382, 4.26, 7.969], [9.207, 4.103, 9.506], [0.031, 8.687, 7.838], [7.431, 8.528, 7.414], [4.69, 9.879, 11.137], [10.445, 7.271, 15.828], [3.232, 7.99, 14.485], [0.649, 3.451, 6.089], [0.347, 5.81, 5.378], [6.741, 9.856, 9.5], [4.195, 2.248, 6.278], [9.213, 5.822, 5.693], [9.158, 5.789, 7.32], [5.852, 4.09, 11.836], [9.852, 1.128, 5.845], [9.63, 4.593, 16.973], [1.955, 2.73, 11.199], [8.248, 0.815, 6.018], [3.086, 7.684, 8.033], [8.273, 8.459, 5.998], [10.147, 2.132, 8.121], [3.767, 6.127, 11.058], [4.151, 3.385, 9.338], [3.798, 1.894, 8.838], [7.86, 1.507, 11.76], [2.49, 9.727, 9.676], [5.014, 6.506, 10.073], [9.865, 0.683, 22.603], [5.941, 9.519, 23.304], [3.36, 2.973, 14.271], [4.667, 2.377, 24.501], [6.14, 5.84, 22.991], [1.7, 5.588, 17.303], [10.698, 5.637, 20.849], [5.937, 6.03, 18.213], [2.688, 5.831, 21.214], [8.291, 8.599, 20.267], [10.164, 7.633, 22.155], [3.56, 7.402, 24.248], [5.515, 6.044, 20.288], [1.773, 4.053, 22.808], [6.034, 2.306, 22.961], [8.494, 0.64, 24.139], [1.103, 6.049, 22.791], [8.772, 1.696, 15.822], [8.617, 0.608, 19.298], [9.047, 6.8, 20.439], [3.32, 4.056, 24.11], [4.121, 9.357, 24.696], [9.618, 3.266, 22.265], [7.875, 6.449, 22.0], [0.702, 2.251, 23.068], [10.154, 1.331, 20.394], [6.74, 7.788, 23.793], [7.589, 5.627, 24.488], [4.527, 3.96, 22.465], [7.055, 4.025, 22.584], [4.357, 5.091, 15.544], [9.454, 9.161, 24.101], [1.866, 7.997, 23.338], [2.824, 3.685, 20.909], [1.406, 2.213, 21.111], [4.519, 2.365, 17.837], [9.01, 6.5, 17.252], [8.716, 7.261, 23.662], [4.443, 6.965, 17.059], [9.863, 2.31, 24.62], [4.815, 9.622, 16.575], [2.19, 2.386, 24.673], [2.291, 5.811, 24.552], [1.844, 0.394, 23.132], [7.946, 5.887, 18.957], [4.526, 7.662, 20.538], [4.316, 4.898, 11.976], [5.65, 8.172, 18.766], [10.952, 9.49, 22.539], [4.594, 7.43, 22.589], [11.002, 10.062, 20.574], [4.928, 0.71, 20.405], [6.878, -0.303, 24.879], [2.781, 6.563, 15.926], [5.942, 4.036, 13.606], [5.376, 4.123, 18.204], [8.306, 8.629, 17.444], [1.569, 6.16, 19.373], [1.034, 3.561, 17.349], [10.352, 7.157, 18.75], [8.627, 3.953, 23.986], [2.962, 7.58, 19.336], [7.158, 0.578, 22.574], [3.763, 2.284, 19.778], [3.647, 10.027, 18.96], [7.388, 2.392, 24.469], [10.019, 5.686, 23.998], [4.544, 0.58, 22.625], [4.746, 5.668, 24.51], [7.34, 9.539, 18.892], [3.42, 0.776, 24.272], [10.577, 2.237, 18.589], [8.88, 4.032, 14.348], [8.709, 0.546, 14.622], [3.943, 8.835, 17.718], [5.635, 9.36, 21.054], [4.831, 3.654, 14.864], [7.281, -0.195, 14.691], [2.423, 9.615, 12.394], [5.893, 0.87, 18.569], [6.111, 2.105, 20.922], [2.4, 8.438, 16.926], [1.934, 4.182, 19.229], [0.826, 3.24, 15.213], [2.746, 2.554, 17.096], [6.036, 7.966, 14.915], [8.875, 1.488, 13.081], [7.879, 2.884, 18.267], [7.074, 0.093, 11.901], [8.694, 7.419, 13.845], [5.564, 2.612, 16.013], [10.865, 9.703, 17.746], [10.108, 8.048, 14.351], [0.904, 7.736, 13.205]]}, "run_times": ["melt and quench of 2 cells with the learned potential PET-MAD, 64 runs (166 atoms): 2,913 to 5,235 s each on 4 vCPUs (AMD EPYC, Intel Xeon).", "r²SCAN relaxation, 128 runs (166 atoms): 122 to 1,188 s each on 16 vCPUs (AMD EPYC, Intel Xeon).", "HSE06 single point, 4 runs (166 atoms): 581 to 1,053 s each on 16 vCPUs (AMD EPYC)."]}